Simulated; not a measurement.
{"formula": "La4In2O", "space_group": "I4/mmm", "property": "electric field gradients and quadrupole couplings", "method": {"name": "r²SCAN", "program": "dft", "known_error": "In our tests on 74 crystals, 83 quadrupole couplings of various elements lay typically 10% from the measured ones, and within 25% four times in five, though small ones can be far off."}, "notes": ["The gradients are for atoms at rest. Vzz is the tensor's principal value of largest size. A coupling is the size of eQVzz/h, for the isotope's tabulated quadrupole moment Q (Stone, IAEA, INDC(NDS)-0833, 2021). A site's number counts its element's sites in the structure's order.", "Spin–orbit coupling is left out, which can move the gradients at and beside In. In our tests it moved some heavy elements' by next to nothing, and Bi's in Bi₂Se₃ by over half."], "caution": "Some of these results are doubtful; see the notes after them.", "structure": {"cell": {"a": 4.925, "c": 17.488}, "sites": [["La", "4c", 0, 0.5, 0], ["La", "4e", 0, 0, 0.1757], ["In", "4e", 0, 0, 0.3627], ["O", "2a", 0, 0, 0]], "relaxed_in": "r²SCAN", "starting_structure": "a calculated one from the Alexandria database"}, "values": {"sites": {"La1": {"Vzz_1e21_V_per_m2": -13.8, "asymmetry": 0.6, "isotope": "139La", "quadrupole_coupling_size_MHz": 68.9, "highest_NQR_line_MHz": 14.2}, "La2": {"Vzz_1e21_V_per_m2": 8.75, "asymmetry": 0.0, "isotope": "139La", "quadrupole_coupling_size_MHz": 43.6, "highest_NQR_line_MHz": 9.34}, "In": {"Vzz_1e21_V_per_m2": -2.36, "asymmetry": 0.0, "Vzz_axis": "along c (towards a neighbouring La)", "isotope": "115In", "quadrupole_coupling_size_MHz": 44.0, "highest_NQR_line_MHz": 7.34}, "O": {"Vzz_1e21_V_per_m2": 5.02, "asymmetry": 0.0, "isotope": "17O", "quadrupole_coupling_size_MHz": 3.1, "highest_NQR_line_MHz": 0.931}}}, "ground_state": {"method": "r²SCAN", "program": "dft", "energy_above_hull_meV_per_atom": 82, "magnetic_order": "none"}, "notes_on_the_results": {"notes": ["By Löwdin's projections, In's p orbital along the axis of Vzz holds 0.85 electrons, and the two across it 0.87 each on average. These counts move charge from anions to cations, so they compare only between sites with like neighbours, and to about 0.03 electron. In our tests an imbalance of under 0.2 electron followed the gradient poorly.", "At La1, La2 and O, a coarser mesh of k-points may change the gradient by up to a quarter, or by 0.04 × 10²¹ V/m² where it is small."]}, "run_times": {"this_property": ["r²SCAN single point with electric field gradients (7 atoms, 1,944 k-points): 14 s on 16 vCPUs (AMD EPYC).", "r²SCAN single point with electric field gradients (7 atoms, 972 k-points): 24 s on 4 vCPUs (AMD EPYC).", "r²SCAN single point (7 atoms, 392 k-points): 19 s on 4 vCPUs (AMD EPYC).", "Together these used 6.6 vCPU-minutes."]}}